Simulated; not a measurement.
{"formula": "ZnV3O8", "space_group": "Iba2", "property": "a calculation that gave no result", "of": {"calculation": "a slab", "settings": {"faces": 3, "most_electrons": 3000, "hybrid_electrons": 1650, "states": true, "thickness": 12, "hybrid": true}, "face": "(1 2 1)", "cut": "2 of 2"}, "method": {"name": "a slab, for the crystal as relaxed in r²SCAN+U (U = 1 eV on V)", "program": "dft"}, "notes": ["The remaining notes are on the crystal's structure and ground state.", "r²SCAN+U can choose the wrong magnetic order, or give one to a crystal that really has none.", "A U can give moments to a compound with one d electron that really has none, as it does the metal SrVO₃, and VO₂, whose ions really pair."], "caution": "The crystal's structure or ground state is in some doubt; see the notes after the results.", "structure": {"cell": {"a": 9.831, "b": 14.295, "c": 8.417}, "sites": [["Zn", "8c", 0.1723, 0.1561, 0], ["V", "8c", 0.0561, 0.298, 0.6943], ["V", "8c", 0.1591, 0.1505, 0.3836], ["V", "8c", 0.1677, 0.4777, 0.1891], ["O", "8c", 0.0105, 0.1103, 0.4357], ["O", "8c", 0.018, 0.4203, 0.6838], ["O", "8c", 0.0876, 0.2334, 0.2044], ["O", "8c", 0.1449, 0.2624, 0.5316], ["O", "8c", 0.1509, 0.2732, 0.8566], ["O", "8c", 0.2277, 0.4229, 0.0293], ["O", "8c", 0.2247, 0.0814, 0.1997], ["O", "8c", 0.2173, 0.4199, 0.3454]], "relaxed_in": "r²SCAN+U (U = 1 eV on V)", "starting_structure": "a measured one from the Crystallography Open Database"}, "ground_state": {"method": "r²SCAN+U", "program": "dft", "energy_above_hull_meV_per_atom": 0, "magnetic_order": "ferromagnetic", "kind_of_order_is_decided_in_this_method": false}, "notes_on_the_results": {"notes": ["The slab of (1 2 1) gave no values. A run needed more time or memory than it was given.", "The remaining notes are on the crystal's structure and ground state.", "The magnetic order is undecided, since the lowest states are too close to rank with confidence.", "The gap depends on the order: in r²SCAN+U and on the same k-points, another state, with opposed spins and no net moment, has a gap that is 0.06 eV wider."]}, "run_times": {"this_calculation": ["The learned potential PET-OMat, first guess at the structure, which DFT may not use (48 atoms): 11 s on 4 vCPUs (AMD EPYC).", "The learned potential PET-OMat, screening and relaxations of candidate slabs, 5 runs: from 10 s (at most 96 atoms) to 22 min (at most 200 atoms, 9 faces) on 16 vCPUs (AMD EPYC), summing to 39 min.", "r²SCAN+U relaxation in a fixed cell, 6 runs (spin-polarised): from 1.7 min (48 atoms, 3×3×3 k-mesh, 6 steps) to 4.5 min (144 atoms, 4 k-points, cell with vacuum, 7 steps) on 16 vCPUs (AMD EPYC), summing to 18 min.", "r²SCAN+U single point, 9 runs (spin-polarised): from 30 s (48 atoms, 3×3×3 k-mesh) to 6.0 min (96 atoms, 9 k-points, cell with vacuum) on 16 vCPUs, summing to 21 min.", "r²SCAN+U single point, 2 runs (240 atoms, 6 k-points, spin-polarised, cell with vacuum): 10 to 16 min each on 32 vCPUs (AMD EPYC).", "r²SCAN+U single point with band energies, 3 runs (spin-polarised): from 19 s (48 atoms, 16 k-points, bands at 1 k-point) to 9.8 min (144 atoms, 9 k-points, bands at 17 k-points, cell with vacuum) on 16 vCPUs (AMD EPYC), summing to 19 min.", "HSE06 single point with band energies (48 atoms, 16 k-points, bands at 1 k-point, spin-polarised): 2.1 min on 32 vCPUs (AMD EPYC).", "HSE06 single point (96 atoms, 4 k-points, spin-polarised, cell with vacuum): 1.7 h on 32 vCPUs (AMD EPYC).", "HSE06 single point, unfinished (96 atoms, 4 k-points, spin-polarised, cell with vacuum): 20 h on 32 vCPUs (AMD EPYC).", "r²SCAN+U single point, out of memory, 2 runs (240 atoms, 30 k-points, spin-polarised, cell with vacuum): 30 to 59 s each on 32 vCPUs (Intel Xeon).", "Together these used 735 vCPU-hours."]}}